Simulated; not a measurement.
{"formula": "Na6(SO4)2IF", "space_group": "Fm-3m", "property": "refractive index and optical absorption", "method": {"name": "r²SCAN by independent particles, moved to HSE06's gap, without excitons, local fields, phonons or spin–orbit coupling", "program": "dft", "known_error": "In our tests on 54 crystals with direct gaps over 1.2 eV, it missed the refractive index measured below the gap by 3% on average, while Abbe numbers were about a quarter too high, and absorption near the edge was often only half the measured."}, "notes": ["If p, d or f levels of I form a band edge, spin–orbit coupling mixes them, which can brighten a weak or forbidden transition, though not one that parity forbids.", "The onsets share the error of HSE06's gap. In our tests on 19 crystals other than halides to which it gave over 6 eV, HSE06 missed the measured gap, mostly an edge of absorption, by 0.65 eV on average, and was usually too narrow.", "The remaining notes are on the crystal's structure and ground state.", "The gap in r²SCAN is typically 20 to 30% too narrow, by our tests."], "values": {"refractive_index_at_long_wavelengths": 1.54, "electronic_permittivity": 2.38, "refractive_index_at_589_nm": 1.56, "abbe_number": 62, "onset_of_direct_absorption_at_1_per_μm_eV": 7.51, "onset_above_band_gap_eV": 0.68, "onset_of_direct_absorption_at_10_per_μm_eV": 8.06, "direct_absorption_at_589_nm_per_μm": 0, "efficiency_of_an_ideal_solar_cell_0.5_μm_thick_by_direct_absorption_percent": 0.0}, "structure": {"cell": {"a": 10.236}, "sites": [["Na", "24e", 0.2864, 0, 0], ["S", "8c", 0.25, 0.25, 0.25], ["I", "4a", 0, 0, 0], ["O", "32f", 0.3339, 0.3339, 0.3339], ["F", "4b", 0.5, 0.5, 0.5]], "relaxed_in": "r²SCAN", "starting_structure": "a calculated one from the Open Quantum Materials Database"}, "ground_state": {"method": "r²SCAN", "program": "dft", "energy_above_hull_meV_per_atom": 16, "magnetic_order": "none"}, "notes_on_the_results": {"notes": ["Every transition is moved up by 1.05 eV, which makes the least direct gap 6.84 eV, as in HSE06. That is also its band gap, to within 0.02 eV.", "The transition across r²SCAN's least direct gap, at Γ, is forbidden or nearly so: its Kane energy 2|p|²/m is under 0.01 eV. The first transition at that point whose mean Kane energy is 1 eV or more lies 0.68 eV higher.", "Direct absorption that is under 1 per μm, but can still matter in a thick piece, begins at the least direct gap of 6.84 eV.", "Up to 14 eV, the mean ε₂, smoothed by 0.1 eV, has 5 peaks, of which the lowest in energy and the most prominent are 3.5 at 9.5 eV, 5.3 at 10.3 eV, 5.3 at 10.8 eV and 3.1 at 13.4 eV.", "Spin–orbit coupling, which is left out, narrows the band gap by 0.10 eV, but hardly changes the least direct one."]}, "run_times": {"this_property": ["HSE06 single point with band energies (18 atoms, 3×3×3 k-mesh, bands at 3 k-points): 15 s on 16 vCPUs (Intel Xeon).", "r²SCAN single point with independent-particle optics (18 atoms, 4×4×4 k-mesh, 130 bands, k·p interpolation between the k-points): 30 s on 4 vCPUs (Intel Xeon).", "r²SCAN single point with independent-particle optics (18 atoms, 4×4×4 k-mesh, 1 k-point for the optics, 39 empty bands): 13 s on 4 vCPUs (Intel Xeon).", "Together these used 6.9 vCPU-minutes."]}}